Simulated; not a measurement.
{"formula": "YCuSeS", "space_group": "P3m1", "property": "orbital make-up of the electronic states", "method": {"name": "r²SCAN, with Löwdin's projections of the states", "program": "our DFT code", "known_error": "In our tests on 61 crystals, our DFT code and VASP agreed within 0.05 eV on a centre and 1 point on a share nine times in ten, but another choice of orbitals often changes a share by 10 to 60% of itself, and typically moves a centre by 0.1 eV, or by 0.3 for an early metal's d and 0.7 for a metal's p."}, "notes": ["Our DFT code projects the states on free atoms' orbitals, made orthogonal by Löwdin's method, and our own script averages over energy, so counts and shares are approximate.", "A shell's centre is the mean energy of the middle 80% of its filled states, over all its element's atoms, and its marks are the means around their 10% and 90% points. Its count includes its share of the bonds, so a formally empty shell has one too.", "Energies are from the valence-band top, and states are counted down to −12 eV, or −17 for Y 4d, Se 4p and S 3p. A shell may have gaps between its marks, so its centre is a mean and needn't be a level. Weight in a distant band can pull a mark far out, and the centre too.", "The shares of the highest filled and the lowest empty state are means over any states that are degenerate with them. Those within 0.3 eV can differ, since a flatter band nearby can outweigh that state.", "The rest of the states lies in shells that aren't named, such as most elements' outer s, or in no orbital, as between the atoms. Most metals' empty p shells aren't projected on, so their neighbours' counts and shares take in part of that weight.", "The d shell of Y is wide enough to take in part of the neighbours' states, so its weight in the filled states can be too high.", "These states are calculated without spin–orbit coupling, which would split Se 4p.", "The remaining notes are on the crystal's structure and ground state.", "r²SCAN puts Cu's and Ag's filled d levels too high, so such a compound's gap is typically 0.6 to 1.1 eV too narrow, and can close."], "values": {"filled_shells": {"Y 4d": {"electrons_per_atom": 1.8, "centre_eV": null, "lower_mark_eV": null, "upper_mark_eV": -1.2}, "Cu 3d": {"electrons_per_atom": 9.8, "centre_eV": -1.99, "lower_mark_eV": -3.8, "upper_mark_eV": -0.9}, "Se 4p": {"electrons_per_atom": 4.8, "centre_eV": -3.68, "lower_mark_eV": -5.5, "upper_mark_eV": -0.9}, "S 3p": {"electrons_per_atom": 4.8, "centre_eV": -3.23, "lower_mark_eV": -4.6, "upper_mark_eV": -1.4}}, "shares_within_0.3_eV_of_the_valence_band_top_percent": {"Cu 3d": 44, "Se 4p": 36, "S 3p": 14, "Y 4d": 4, "the rest": 3}, "shares_within_0.3_eV_of_the_conduction_band_bottom_percent": {"Y 4d": 69, "Se 4p": 6, "Cu 3d": 6, "S 3p": 5, "the rest": 14}, "shares_of_the_highest_filled_state_percent": {"Cu 3d": 44, "Se 4p": 41, "S 3p": 13, "Y 4d": 1, "the rest": 1}, "shares_of_the_lowest_empty_state_percent": {"Y 4d": 76, "S 3p": 6, "Cu 3d": 4, "Se 4p": 3, "the rest": 11}}, "structure": {"cell": {"a": 4.033, "c": 6.194}, "sites": [["Y", "1a", 0, 0, 0], ["Cu", "1b", "1/3", "2/3", 0.413], ["Se", "1c", "2/3", "1/3", 0.2867], ["S", "1b", "1/3", "2/3", 0.7812]], "relaxed_in": "r²SCAN", "starting_structure": "a calculated one, made by putting other elements into a structure from the Materials Project or the Crystallography Open Database and relaxing it with the learned potential PET-OMat"}, "ground_state": {"method": "r²SCAN", "program": "our DFT code", "energy_above_hull_meV_per_atom": 3, "magnetic_order": "none"}, "notes_on_the_results": {"notes": ["Part of Y 4d lies far down, among the s bands, which pull its lower mark down to −11.9 eV, and can pull its centre too, which comes out at −4.03 eV, so neither is given as a value."]}, "run_times": {"this_property": ["Our DFT code, r²SCAN single point with density of states (4 atoms, 196 k-points, 2,304-point k-mesh for the density of states): 21 s on 4 vCPUs (AMD EPYC)."]}}